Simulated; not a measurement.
{"formula": "LaInO3", "space_group": "Pnma", "property": "an insulator's optical gap, which is its quasiparticle gap less the exciton's binding", "method": {"name": "G₀W₀ with the Bethe–Salpeter equation, starting from the crystal as relaxed in r²SCAN", "program": "dft", "as_run": ["Optical gap by G₀W₀ and the Bethe–Salpeter equation, in the DFT code, from r²SCAN's states on its structure from r²SCAN. Spin–orbit coupling, phonons and the ions' screening are left out."], "by_quantity": ["optical gap: G₀W₀ and the Bethe–Salpeter equation, for the lowest exciton, which may be dark or indirect"], "in_general": "The lowest singlet exciton's binding energy is taken off G₀W₀'s gap from r²SCAN, which copper can make 1 eV too low. Spin–orbit coupling, phonons and the ions' screening are left out. The result missed 45 measured optical gaps above 3 eV by 0.4 eV on average, against HSE06's 0.8. It was 0.3 eV too high in d⁰ and f⁰ oxides under 5 eV, probably partly because our basis is incomplete, and averaged 0.3 too low above 5 eV. The DFT code calculates the quasiparticle levels and solves the equation. Our own scripts extrapolate both in k-points and basis, subtract the binding from the gap, and use the Wannier–Mott formula for an exciton that is too wide.", "caveats": ["r²SCAN puts the empty f levels of La among the d levels and mixes the two, which GW on fixed orbitals can't undo. Where those states form the conduction bottom, the gap can come out too wide. In our tests on eleven such crystals, a start from HSE06 gave from 0.7 eV less to 0.5 more than one from r²SCAN, and 0.2 less in the median, where in other wide gaps it gives 0.2 to 0.5 more.", "No parameter was fitted to measurement, but r²SCAN is G₀W₀'s usual start here because it came nearest to measured gaps in tests, which may have included this crystal."]}, "notes": ["Optical gap by G₀W₀ and the Bethe–Salpeter equation, in the DFT code, from r²SCAN's states on its structure from r²SCAN. Spin–orbit coupling, phonons and the ions' screening are left out.", "r²SCAN puts the empty f levels of La among the d levels and mixes the two, which GW on fixed orbitals can't undo. Where those states form the conduction bottom, the gap can come out too wide. In our tests on eleven such crystals, a start from HSE06 gave from 0.7 eV less to 0.5 more than one from r²SCAN, and 0.2 less in the median, where in other wide gaps it gives 0.2 to 0.5 more."], "structure": {"cell": {"a": 5.95, "b": 8.251, "c": 5.735}, "sites": [["La", "4c", 0.0533, 0.25, 0.4845], ["In", "4a", 0, 0, 0], ["O", "4c", 0.4552, 0.25, 0.6129], ["O", "8d", 0.1983, 0.5597, 0.696]], "relaxed_in": "r²SCAN", "starting_structure": "a measured one from the Crystallography Open Database"}, "values": {"optical_gap_by_G₀W₀_and_the_Bethe–Salpeter_equation_in_eV": 4.44, "energy_of_the_lowest_direct_exciton_by_G₀W₀_and_the_Bethe–Salpeter_equation_in_eV": 4.44, "excess_of_the_least_direct_gap_over_the_band_gap_by_G₀W₀_before_the_exciton_in_eV": 0, "binding_energy_of_the_exciton_that_the_optical_gap_counts_in_eV": 0.26, "band_gap_by_G₀W₀_before_the_exciton_in_eV": 4.7, "is_found_to_have_a_dark_or_weak_lowest_exciton_with_no_bright_line_within_0.4_eV_(counted_as_no_if_its_brightness_isn't_calculated)": false}, "notes_on_the_results": {"notes": ["Band gap by G₀W₀: 4.70 eV, direct, at Γ. Other k-points, in another valley or along a flat band, lie so near an edge in energy that whether the gap is direct is too close to tell. Taken at face value, the valence band is 0.04 eV lower at a point near k = (0, 0.33, 0) than at Γ. Here k is in the reciprocal axes of the conventional cell.", "On r²SCAN's bands, all moved by one shift, the equation binds the lowest singlet exciton by 0.27 eV below the least direct gap, with an electronic permittivity of 4.15 in the random-phase approximation, after numerical corrections to the 0.34 and 0.30 eV that meshes of 75 and 144 k-points give. On G₀W₀'s own levels, by a run on a coarse mesh, that becomes 0.26 eV.", "The lowest singlet is dark, with an oscillator strength under 0.0001 per nm³. It sets the optical gap all the same, since it can still absorb a little, by itself or with a phonon. No bright line lies below the direct gap.", "Optical gap: 4.44 eV, with a numerical error of about 0.07 eV.", "Spin–orbit coupling changes r²SCAN's gap by under 0.02 eV, which isn't included."], "on_the_method": {"uncertainty_of_the_calculation": {"optical gap": "0.07 eV"}}}, "run_times": {"this_calculation": ["G₀W₀@r²SCAN quasiparticle energies with their ground state, 4 runs (20 atoms): from 19 s (2 k-points, 723 bands, 100 eV screening cutoff) to 50 s (2 k-points, 1,455 bands, 165 eV screening cutoff) on 4 vCPUs (AMD EPYC), summing to 2.5 min.", "G₀W₀@r²SCAN quasiparticle energies with their ground state, 2 runs (20 atoms): 30 s (3×3×3 k-mesh, 723 bands, 100 eV screening cutoff) and 66 s (2 k-points, 2,780 bands, 260 eV screening cutoff) on 16 vCPUs (AMD EPYC).", "r²SCAN single point with band energies (20 atoms, 36 k-points, bands at 8 k-points): 12 s on 4 vCPUs (AMD EPYC).", "r²SCAN single point with band energies, 2 runs (20 atoms, 150 k-points): 14 s (bands at 16 k-points) and 18 s (bands at 53 k-points) on 16 vCPUs (AMD EPYC).", "r²SCAN DFPT permittivity and Born charges with their ground state (20 atoms, 54 k-points, 96-point k-mesh for the field's response in a reduced basis): 2.1 min on 16 vCPUs (AMD EPYC).", "BSE@r²SCAN singlet and triplet excitons with their ground state and RPA screening, 4 runs (20 atoms, 23 valence and 2 conduction bands, 226 empty bands in the screening, 50 eV screening cutoff): from 46 s (24 k-points) to 32 min (144 k-points) on 16 vCPUs (AMD EPYC), summing to 38 min.", "BSE@r²SCAN singlet and triplet excitons with their ground state and RPA screening (20 atoms, 24 k-points, 36 valence and 43 conduction bands, 738 empty bands in the screening, 110 eV screening cutoff): 13 min on 32 vCPUs (Intel Xeon).", "BSE@G₀W₀@r²SCAN singlet exciton with its quasiparticle energies and ground state (20 atoms, 75 k-points, 23 valence and 2 conduction bands, 639 empty bands in the screening, 100 eV screening cutoff): 29 min on 16 vCPUs (AMD EPYC).", "r²SCAN+SOC single point with band energies (20 atoms, 36 k-points, with a search for the band edges over many further k-points): 24 s on 16 vCPUs (AMD EPYC).", "Together these used 26 vCPU-hours."]}}